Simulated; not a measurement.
{"formula": "TiNiP2", "space_group": "Pnma", "property": "plasma frequency and Fermi velocity", "method": {"name": "r²SCAN", "program": "The DFT code and BoltzTraP2 26.3.1", "known_error": "In our tests on 28 metals, its plasma frequencies missed the measured ones by 13% in the median and were mostly too high, most of all in the magnets Fe and FeSn, at 1.7 and 2.6 times the measured."}, "notes": ["BoltzTraP2 interpolated the bands from 441 irreducible k-points. The sums over the Fermi surface are at 300 K, without spin–orbit coupling. The plasma frequency is Drude's, unscreened. All electrons are taken to have one mean free path λ, which isn't calculated. Correlations that make electrons heavier are left out."], "values": {"plasma_frequency_eV": 3.17, "rms_fermi_velocity_1e5_m_per_s": 3.47, "resistivity_times_mean_free_path_1e-16_ohm_m2": 18.1, "lowest_plasma_frequency_eV": 2.72, "highest_plasma_frequency_eV": 3.83, "resistivity_times_mean_free_path_along_best_axis_1e-16_ohm_m2": 13.1, "resistivity_times_mean_free_path_along_worst_axis_1e-16_ohm_m2": 22.4}, "structure": {"cell": {"a": 5.227, "b": 3.309, "c": 12.229}, "sites": [["Ti", "4c", 0.018, 0.25, 0.1695], ["Ni", "4c", 0.0156, 0.25, 0.4143], ["P", "4c", 0.1377, 0.25, 0.694], ["P", "4c", 0.1856, 0.25, 0.964]], "relaxed_in": "r²SCAN", "starting_structure": "a calculated one from the Alexandria database"}, "ground_state": {"method": "r²SCAN", "program": "dft", "energy_above_hull_meV_per_atom": 60, "magnetic_order": "none"}, "notes_on_the_results": {"notes": ["The plasma frequency is 3.83 eV along b, 2.84 along a and 2.72 along c, with a root mean square of 3.17. On their own k-mesh, these sums have 0.42 states per eV and atom at the Fermi level.", "The resistivity times λ is 13.1 × 10⁻¹⁶ Ω m² along b, 22.1 along a and 22.4 along c, with a harmonic mean of 18.1."]}, "run_times": {"this_property": ["r²SCAN single point with band energies, 5 runs (16 atoms, 216 k-points): from 7 s (bands at 72 k-points) to 28 s (bands at 320 k-points) on 16 vCPUs, summing to 89 s.", "BoltzTraP2, band interpolation and Boltzmann transport, 3 runs (16 atoms): from 4 s (7 bands, 72 irreducible k-points) to 5 s (10 bands, 441 irreducible k-points) on 4 vCPUs (AMD EPYC), summing to 13 s.", "Together these used 25 vCPU-minutes."]}}